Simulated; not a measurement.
{"formula": "Rb2CeScS4", "space_group": "P2/m", "property": "band gap", "method": {"name": "HSE06, without phonons or spin–orbit coupling", "program": "dft", "known_error": "We have no test on such magnets, and in our tests on 44 magnetic insulators of 3d metals HSE06 missed the measured gap by 0.7 eV on average."}, "notes": ["Coordinates of k are in the reciprocal axes of the conventional cell.", "The remaining notes are on the crystal's structure and ground state.", "r²SCAN leaves the 4f electron of trivalent Ce at the Fermi level, which can make an insulator a metal. A partly filled 4f shell has several states in r²SCAN, and a calculation can end in one that is up to 0.1 eV per atom above the lowest.", "r²SCAN+rVV10 can choose the wrong magnetic order, or give one to a crystal that really has none."], "caution": "The crystal's structure or ground state is in some doubt; see the notes after the results.", "values": {"band_gap_eV": 2.55, "gap_type": "direct", "valence_top_at": "zone-boundary point k = (0.5, 0.5, −0.5)", "conduction_bottom_at": "zone-boundary point k = (0.5, 0.5, −0.5)", "least_direct_gap_eV": 2.55}, "structure": {"cell": {"a": 7.006, "b": 4.039, "c": 7.931, "beta": 106.95}, "sites": [["Rb", "1a", 0, 0, 0], ["Rb", "1e", 0.5, 0.5, 0], ["Ce", "1f", 0, 0.5, 0.5], ["Sc", "1g", 0.5, 0, 0.5], ["S", "2m", 0.2533, 0, 0.6949], ["S", "2n", 0.289, 0.5, 0.3126]], "relaxed_in": "r²SCAN+rVV10", "starting_structure": "a calculated one from the Alexandria database"}, "ground_state": {"method": "r²SCAN+rVV10", "program": "dft", "energy_above_hull_meV_per_atom": 34, "band_gap_eV": 0.35, "magnetic_order": "ferromagnetic", "kind_of_order_is_decided_in_this_method": false}, "notes_on_the_results": {"notes": ["Both edges belong to the majority spin.", "The valence bands are as high at the zone-boundary point k = (0, 0.5, 0), to within 0.01 eV.", "The remaining notes are on the crystal's structure and ground state.", "The magnetic order is undecided, since the lowest states are too close to rank with confidence.", "The gap depends on the order: in r²SCAN+rVV10 and on the same k-points, another state, with opposed spins and no net moment, has a gap that is 0.07 eV wider."]}, "run_times": {"this_property": ["HSE06 single point with band energies, with its SCF unconverged (8 atoms, 45 k-points, bands at 8 k-points, spin-polarised): 20 s on 16 vCPUs (AMD EPYC).", "HSE06 single point with band energies (8 atoms, 45 k-points, bands at 8 k-points, spin-polarised): 3.5 min on 16 vCPUs (Intel Xeon).", "Together these used 62 vCPU-minutes."]}}